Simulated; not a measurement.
{"formula": "AgTeO4", "space_group": "P2_1/c", "property": "lattice thermal conductivity", "of": {"temperature_K": 600}, "method": {"name": "the phonons' Boltzmann equation with three-phonon, four-phonon and isotope scattering but none by spins, and wave-like tunnelling between branches, on forces from r²SCAN", "program": "The DFT code, phono3py 4.13 and FourPhonon 1.3, with our own scripts for the force constants", "known_error": "In our test of r²SCAN near 300 K on 44 crystals that are bonded in three dimensions, it lay typically 13% above single crystals' measured values and 50% above polycrystals', and one in ten was off by a factor of 2. None of those was a metal or a magnet, or held hydrogen."}, "notes": ["The crystal is taken as perfectly ordered, and any mixing of its elements on one kind of site, as in a solid solution, would usually lower the conductivity, and greatly if their masses differ widely.", "The conductivity is a mean over directions, for the perfect lattice as it is at 0 K, whether or not that survives to this temperature.", "The force constants were fitted to the forces in 58 randomly displaced supercells, without the long-range forces of Born charges, for which the crystal's gap in r²SCAN is too narrow.", "The forces are those of the antiferromagnetic state that was calculated, at 0 K. Heat that the spins carry is left out, and so is their scattering of phonons. That scattering would lower the lattice's part, above all where the spins are disordered. In our test at 300 K, MnF₂, MnO and MnTe, and NiO and Fe₂O₃ with a U, came out at 0.7 to 1.4 times their measured conductivities, but Cr₂O₃ at 3.4 times.", "The strongest bonds set the cubic forces' share, which says little of a loosely held atom.", "The carriers' medians are weighted by the heat that each mode carries, and that of the free path needn't be the product of the other two. These medians follow whichever modes still carry the heat, so more scattering can raise them.", "The carriers' speed along a direction is only its part that way, and the figures that name no direction are of the mean.", "Branches are counted from the lowest at each wavevector.", "The phonons' mesh has 729 wavevectors, and a listed mode's share of the heat is that of all its equivalent wavevectors together. The modes nearest Γ also stand for the longer waves that the mesh misses, so their shares, and those of the lowest frequencies, depend on the mesh.", "Tunnelling between branches is in the conductivity, and is left out of the shares of the heat and of the medians.", "An element's sites are numbered in the order in which the structure lists them.", "The heat capacity and the diffusivity too are the vibrations' alone.", "Wavevectors q are in the reciprocal axes of the conventional cell.", "The values leave out spin–orbit coupling.", "The remaining notes are on the crystal's structure and ground state.", "r²SCAN can choose the wrong magnetic order, or give one to a crystal that really has none."], "caution": "The crystal's structure or ground state is in some doubt; see the notes after the results.", "structure": {"cell": {"a": 5.679, "b": 4.829, "c": 5.393, "beta": 105.21}, "sites": [["Ag", "2a", 0, 0, 0], ["Te", "2d", 0.5, 0, 0.5], ["O", "4e", 0.1785, 0.1429, 0.3744], ["O", "4e", 0.3863, 0.6896, 0.2687]], "relaxed_in": "r²SCAN", "starting_structure": "a guess, made by putting other elements into another crystal's structure, and relaxing or resizing it with learned potentials"}, "values": {"conductivity_W_per_m_K": 6.3, "conductivity_by_axis_W_per_m_K": {"a": 4.0, "b": 5.8, "c": 8.6}, "principal_conductivities_W_per_m_K": [3.9, 5.8, 9.3], "isotopically_pure_conductivity_W_per_m_K": 6.4, "conductivity_in_100_nm_grains_W_per_m_K": 4.7, "conductivity_by_axis_within_one_100_nm_grain_W_per_m_K": {"a": 2.8, "b": 4.5, "c": 6.3}, "frequency_below_which_heat_is_carried_in_100_nm_grains_cm-1": {"50%": 83, "90%": 206}, "percent_of_heat_by_the_lowest_three_branches_in_100_nm_grains": 59, "lattice_thermal_diffusivity_mm2_per_s": 2.0, "isochoric_heat_capacity_MJ_per_m3_K": 3.23, "heat_carriers": {"median_free_path_nm": 22, "median_speed_km_per_s": 2.8, "median_lifetime_ps": 7.9, "percent_of_heat_capacity_that_carries_half_the_heat": 1.2}, "heat_carriers_along_the_best_direction": {"median_speed_km_per_s": 2.4, "median_lifetime_ps": 8.2, "percent_of_heat_capacity_that_carries_half_the_heat": 0.71}, "heat_carriers_along_the_worst_direction": {"median_speed_km_per_s": 1.7, "median_lifetime_ps": 8.5, "percent_of_heat_capacity_that_carries_half_the_heat": 0.53}, "frequency_below_which_heat_is_carried_cm-1": {"50%": 71, "90%": 180}, "percent_of_heat_by_frequency_cm-1": {"0 to 50": 33, "50 to 100": 35, "100 to 150": 17, "150 to 200": 7, "200 to 250": 3, "250 to 300": 2, "over 300": 3}, "percent_of_heat_by_branch": {"1": 25, "2": 21, "3": 23, "4": 4, "5": 6, "6": 4, "7 to 36": 17}, "modes_that_carry_the_most_heat": [{"branch": 3, "at": "q = (0, 0, 1/9)", "equivalent_wavevectors": 2, "frequency_cm-1": 49, "speed_km_per_s": 6.8, "lifetime_ps": 36, "percent_of_heat": 3.9}, {"branch": 3, "at": "q = (1/9, 0, 0)", "equivalent_wavevectors": 2, "frequency_cm-1": 35, "speed_km_per_s": 5.6, "lifetime_ps": 36, "percent_of_heat": 2.5}, {"branch": 3, "at": "q = (0, 1/9, 0)", "equivalent_wavevectors": 2, "frequency_cm-1": 41, "speed_km_per_s": 5.2, "lifetime_ps": 27, "percent_of_heat": 2.0}, {"branch": 3, "at": "q = (1/9, 0, −1/9)", "equivalent_wavevectors": 2, "frequency_cm-1": 39, "speed_km_per_s": 5.1, "lifetime_ps": 31, "percent_of_heat": 1.9}, {"branch": 2, "at": "q = (0, 0, 1/9)", "equivalent_wavevectors": 2, "frequency_cm-1": 31, "speed_km_per_s": 4.3, "lifetime_ps": 37, "percent_of_heat": 1.6}, {"branch": 3, "at": "q = (0, 1/9, 1/9)", "equivalent_wavevectors": 4, "frequency_cm-1": 68, "speed_km_per_s": 5.9, "lifetime_ps": 9.8, "percent_of_heat": 1.5}, {"branch": 2, "at": "q = (1/9, 0, 0)", "equivalent_wavevectors": 2, "frequency_cm-1": 19, "speed_km_per_s": 2.9, "lifetime_ps": 80, "percent_of_heat": 1.5}, {"branch": 1, "at": "q = (1/9, 1/9, 0)", "equivalent_wavevectors": 4, "frequency_cm-1": 28, "speed_km_per_s": 2.8, "lifetime_ps": 40, "percent_of_heat": 1.3}], "heat_capacity_weighted_anharmonic_linewidth_percent_of_frequency": 2.5, "cubic_forces_at_classical_thermal_displacements_percent_of_harmonic": 21, "four_phonon_percent_of_heat_carrying_phonons_scattering": 7, "tunnelling_percent_of_conductivity": 6}, "ground_state": {"method": "r²SCAN", "program": "dft", "energy_above_hull_meV_per_atom": 0, "magnetic_order": "antiferromagnetic"}, "notes_on_the_results": {"notes": ["The direction of the lowest principal value lies 6° from a.", "The conductivity would be 8% higher without four-phonon scattering, and unchanged in the relaxation-time approximation.", "Our own correction for the longest sound waves, which phono3py's mesh samples poorly, gives 11% of the conductivity.", "The grains' walls are taken to scatter every phonon. The conductivity in grains includes 0.38 W/(m K) of tunnelling, which was calculated again with the walls' scattering added to the modes' widths. The values by axis within one grain include tunnelling.", "Tunnelling isn't calculated again for the mean values without four-phonon scattering and with one isotope of each element, but is held at 0.38 W/(m K).", "By the fitted force constants, the lowest optical mode at Γ is 100 cm⁻¹, with 84% of its kinetic energy on Ag and 13% on Te; and the lowest mode of the waves that double the cell, at q = (1/2, 0, 0), is 55 cm⁻¹, moving the atoms mostly along b, with 72% of its kinetic energy on Te and 28% on O (18% on O2). A mode can be low because its atoms are heavy, so these shares needn't show which atom is held most loosely.", "A separate calculation of its harmonic spectrum, by frozen waves, found no imaginary mode at its own wavevectors.", "The remaining notes are on the crystal's structure and ground state.", "Learned potentials relaxed some other structures of this formula and put them higher, and DFT didn't calculate them, so one may still be lower.", "Without a U, the gap in r²SCAN of a compound with moments on an open d shell can be several times too narrow."]}, "run_times": {"this_property": ["Drawing of randomly displaced supercells: 3 s on 4 vCPUs (AMD EPYC).", "r²SCAN single point, 62 runs (spin-polarised): from 53 s (72 atoms, 24 k-points) to 4.6 min (120 atoms, 36 k-points) on 16 vCPUs (AMD EPYC), summing to 2.4 h.", "phono3py and FourPhonon, phonon Boltzmann transport with three-phonon scattering and randomly sampled four-phonon processes, after a fit of force constants to given forces (12 atoms, 729 three-phonon q-points): 7.7 min on 16 vCPUs (Intel Xeon).", "Together these used 40 vCPU-hours."]}}